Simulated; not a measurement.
{"formula": "CeCoSb2", "space_group": "P4/nmm", "property": "magnetic ground state among collinear orders", "method": {"name": "r²SCAN", "program": "dft", "known_error": "On compounds of Ce, Yb and the actinides in our tests, it told rightly whether a magnet has a net moment or is an antiferromagnet in 29 of 41, and gave moments to 30 of 43 that have no magnetic order."}, "notes": ["The moments are spins alone, and a site's is that within a sphere whose radius is about 0.4 of its atom's shortest bond.", "The values with spin–orbit coupling rest on a further run, with no atom moved and the spins started along c. All the others leave it out. A small change in Ce's spin doesn't show that the coupling matters little.", "Moments that are too large can reverse the polarisation's sign, as they do in iron.", "r²SCAN leaves the 4f electron of trivalent Ce at the Fermi level, which can make an insulator a metal. A partly filled 4f shell has several states in r²SCAN, and a calculation can end in one that is up to 0.1 eV per atom above the lowest. r²SCAN puts the magnetic metals Cr, Fe and Co too low in energy beside many of their compounds, so one that has been made can seem unstable, most of all where that element is among its competing phases.", "In our tests r²SCAN made most magnetic metals' net moments too large, a few by over half. A weak moment can be several times too large, and even a large one may not be real.", "The moment on Ce is the spin alone, without the orbital moment, which opposes the spin and is usually larger."], "caution": "Some of these results are doubtful; see the notes after them.", "structure": {"origin_choice": 2, "cell": {"a": 4.391, "c": 9.708}, "sites": [["Ce", "2c", 0.25, 0.25, 0.2362], ["Co", "2a", 0.75, 0.25, 0], ["Sb", "2b", 0.75, 0.25, 0.5], ["Sb", "2c", 0.25, 0.25, 0.8653]], "relaxed_in": "r²SCAN", "starting_structure": "a calculated one from the Materials Project"}, "values": {"magnetic_order": "ferrimagnetic", "kind_of_order_is_decided_in_this_method": false, "net_moment_μB_per_formula_unit": 0.4, "magnetisation_T": 0.05, "site_moments_μB": {"Ce": -0.87, "Co": 1.38}, "spin_polarisation_at_fermi_level_percent": -65, "with_spin_orbit": {"sizes_of_spin_moments_μB": {"Ce": 0.81, "Co": 1.43}, "net_spin_moment_μB_per_formula_unit": 0.58}, "without_it_on_the_same_k_points": {"sizes_of_spin_moments_μB": {"Ce": 0.84, "Co": 1.43}, "net_spin_moment_μB_per_formula_unit": 0.56}, "list_of_orders": [{"order": "the ground state's order (spins opposed in none of the Co–Co pairs at 3.10 Å, none of the Ce–Ce pairs at 5.52 Å, none at 6.03 Å and all of the Ce–Co pairs at 3.17 Å)", "energy_meV_per_magnetic_atom": 0}, {"order": "spins opposed in none of the Co–Co pairs at 3.10 Å, none of the Ce–Ce pairs at 5.52 Å, all at 6.03 Å and all of the Ce–Co pairs at 3.17 Å", "energy_meV_per_magnetic_atom": 4.0}, {"order": "spins opposed in half of the Co–Co pairs at 3.10 Å, half of the Ce–Ce pairs at 5.52 Å, half at 6.03 Å and 3/4 of the Ce–Co pairs at 3.17 Å", "energy_meV_per_magnetic_atom": 15.5}, {"order": "spins opposed in all of the Co–Co pairs at 3.10 Å, none of the Ce–Ce pairs at 5.52 Å, none at 6.03 Å and half of the Ce–Co pairs at 3.17 Å", "energy_meV_per_magnetic_atom": 71}]}, "ground_state": {"method": "r²SCAN", "program": "dft", "energy_above_hull_meV_per_atom": 65}, "notes_on_the_results": {"notes": ["By their coarse meshes of k-points, the list's energies can be several meV off.", "The polarisation is averaged over about 0.1 eV, and is negative since it favours the minority spin.", "The magnetic order is undecided, since the lowest states are too close to rank with confidence. One of them has opposed spins and no net moment, and the values are for another. Spins are parallel out to 3.10 Å, and opposed in all of the Ce–Co pairs at 3.17 Å and in none of the Ce–Ce pairs at 4.39 Å.", "This is the lowest state found from 11 collinear starts. The list's distances and energies, per Ce or Co atom, are from rougher runs with fewer k-points, on the structure relaxed from parallel spins. Some spins of a parallel start turned over by themselves, so there is no relaxed parallel state to compare with. The list leaves out further states, from +16.1 up."]}}